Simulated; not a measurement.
{"formula": "Hf2Pd", "space_group": "I4/mmm", "property": "surface energy and work function", "of": {"face": "(1 0 1)", "terminations": ["Pd, with Hf at 1.07 Å beneath it as cut", "Hf, with Hf at 0.99 Å beneath it as cut"]}, "method": {"name": "r²SCAN on a slab", "program": "dft", "known_error": "In our r²SCAN tests, work functions were 0.2 eV too low on average and up to 0.7 (37 faces of 16 crystals), and five elements' mean surface energies within 21% of measurement; compounds' are untested."}, "notes": ["The surface stress is rough: in our test on one face of a metal, it went from 0.8 to 1.9 N/m with the mesh and the thickness.", "The cut breaks 21.6 Hf–Hf (3.05 to 3.27 Å), 21.6 Hf–Pd (2.88 Å) and 5.4 Pd–Pd (3.27 Å) bonds per nm², for the two new faces together.", "The slab's two sides differ, so its energy and stress are their means, and any pair of numbers is in the order of the terminations.", "The slab is bare and stoichiometric. A learned potential (PET-OMat) chose its cut and starting positions, from which r²SCAN relaxed it, with its middle held. A reconstruction may have been missed, and no other thickness was tried.", "The values leave out spin–orbit coupling."], "values": {"mean_surface_energy_J_per_m2": 2.15, "work_function_eV": [4.24, 3.6], "mean_tensile_surface_stress_averaged_over_directions_N_per_m": 1.6, "outer_atoms_move_out_from_slab_middle_A": [{"Pd": -0.2}, {"Hf": -0.13}]}, "structure": {"cell": {"a": 3.268, "c": 10.824}, "sites": [["Hf", "4e", 0, 0, 0.3419], ["Pd", "2a", 0, 0, 0]], "relaxed_in": "r²SCAN", "starting_structure": "a measured one from the Crystallography Open Database", "slab": {"atoms": 15, "thickness_A": 15.6, "surface_cell": {"a": 3.27, "b": 5.88, "gamma": 106.1}}}, "ground_state": {"method": "r²SCAN", "program": "dft", "energy_above_hull_meV_per_atom": 0, "magnetic_order": "none"}, "notes_on_the_results": {"notes": ["Another cut of this face gives 2.11 J/m²."]}, "run_times": {"this_property": ["The learned potential PET-OMat, first guess at the structure, which DFT may not use (3 atoms): 8 s on 4 vCPUs (Intel Xeon).", "The learned potential PET-OMat, screening and relaxations of candidate slabs, 3 runs (at most 112 atoms): from 31 s (1 face) to 96 s (13 faces) on 16 vCPUs (AMD EPYC), summing to 2.9 min.", "r²SCAN relaxation in a fixed cell, 5 runs (cell with vacuum): from 17 s (9 atoms, 144 k-points, 5 steps) to 1.9 min (30 atoms, 42 k-points, 5 steps) on 16 vCPUs (AMD EPYC), summing to 4.8 min.", "r²SCAN single point, 6 runs: from 11 s (6 atoms, 12×12×12 k-mesh) to 1.8 min (21 atoms, 136 k-points, cell with vacuum) on 16 vCPUs (AMD EPYC), summing to 6.0 min.", "r²SCAN single point, 4 runs: from 30 s (3 atoms, 3,468 k-points) to 87 s (3 atoms, 3,570 k-points) on 4 vCPUs (AMD EPYC), summing to 3.5 min.", "Together these used 3.9 vCPU-hours.", "These runs were for 5 cuts of its faces together."]}}